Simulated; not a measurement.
{"formula": "RbGaH2AsO4F3", "space_group": "C2/c", "property": "band gap under pressure", "method": {"name": "r²SCAN, from cells of slightly less and more volume with the shape and atoms relaxed, at 0 K", "program": "dft", "known_error": "In our tests of r²SCAN on nine mostly stiff crystals without moments, the gap's dE/d ln V was on average 1.0 eV from the measured one and its dE/dP 7 meV per GPa, though a soft crystal's error per GPa can be many times that."}, "notes": ["The remaining notes are on the crystal's structure and ground state.", "The gap in r²SCAN is typically 20 to 30% too narrow, by our tests."], "structure": {"cell": {"a": 11.887, "b": 8.628, "c": 7.281, "beta": 120.76}, "sites": [["Rb", "4c", 0.25, 0.25, 0], ["Ga", "4a", 0, 0, 0], ["H", "8f", 0.2014, 0.4123, 0.4188], ["As", "4e", 0, 0.3022, 0.25], ["O", "8f", 0.0645, 0.2001, 0.132], ["O", "8f", 0.1214, 0.4236, 0.4286], ["F", "4e", 0, 0.9173, 0.25], ["F", "8f", 0.1735, 0.0661, 0.6095]], "relaxed_in": "r²SCAN", "starting_structure": "a calculated one from the Materials Cloud three-dimensional crystals database, as copied in the data set Massive Atomic Diversity"}, "values": {"gap_slope_with_pressure_meV_per_GPa": 60.6, "gap_slope_with_log_volume_eV": -1.73, "least_direct_gap_slope_with_log_volume_eV": -1.83, "hydrostatic_bulk_modulus_GPa": 28.5}, "ground_state": {"method": "r²SCAN", "program": "dft", "energy_above_hull_meV_per_atom": 0, "band_gap_eV": 5.3, "magnetic_order": "none"}, "notes_on_the_results": {"notes": ["With 2% less and more volume (steps of 0.02 in ln V), and the shape and atoms relaxed, the pressure changes by +0.60 and −0.54 GPa, which is a bulk modulus of 28.5 GPa. Each 1% of volume changes a by 0.19%, b by 0.43% and c by 0.26%, and the angles too.", "The r²SCAN gap changes by +35 meV when squeezed and by −34 meV when stretched, so dE/d ln V is −1.73 eV and dE/dP is 60.6 meV per GPa.", "The least direct gap changes by +36 meV when squeezed and by −37 meV when stretched, so its dE/d ln V is −1.83 eV and its dE/dP is 64.1 meV per GPa."]}, "run_times": {"this_property": ["r²SCAN relaxation in a fixed cell, 9 runs (24 atoms, 5×5×5 k-mesh): from 15 s (2 steps) to 38 s (7 steps) on 16 vCPUs (AMD EPYC), summing to 3.9 min.", "r²SCAN single point with band energies, 3 runs (24 atoms, 36 k-points, bands at 48 k-points): 10 s each on 16 vCPUs (AMD EPYC), summing to 30 s.", "Together these used 70 vCPU-minutes."]}}